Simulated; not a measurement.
{"formula": "CaNi2SiP", "space_group": "P4/nmm", "property": "Bader charges", "method": {"name": "r²SCAN, with Bader's analysis of the density", "program": "our DFT code", "known_error": "In our tests on over 100 crystals, our DFT code's and VASP's mean charges of an element differed by 0.01 e in the median, and by about 0.3 e at most, in perchlorates, where our DFT code's match a calculation with all the electrons."}, "notes": ["Sites are numbered by element in the order of the structure's list, and are given only where an element's atoms differ by 0.05 e or more.", "A Bader charge is not an oxidation state: in a salt it's usually smaller, and in an alloy it also counts how the atoms share the space.", "Our own script averages the atoms' charges, and gives any maximum of the density on a bond between two like atoms of a non-metal or metalloid to those atoms.", "Electrons between the atoms, as in an electride, count as an atom's unless the density has a maximum there."], "values": {"mean_charges_e": {"Ca": 1.37, "Ni": -0.35, "Si": 0.18, "P": -0.84}, "charges_of_unlike_sites_e": {"Ni1": 0.05, "Ni2": -0.75}, "mean_basin_volumes_Å3": {"Ca": 11.9, "Ni": 13.5, "Si": 14.6, "P": 18.2}}, "structure": {"origin_choice": 2, "cell": {"a": 3.87, "c": 9.582}, "sites": [["Ca", "2c", 0.25, 0.25, 0.2447], ["Ni", "2a", 0.75, 0.25, 0], ["Ni", "2c", 0.25, 0.25, 0.6328], ["Si", "2b", 0.75, 0.25, 0.5], ["P", "2c", 0.25, 0.25, 0.8701]], "relaxed_in": "r²SCAN", "starting_structure": "a calculated one, made by putting other elements into a structure from the Materials Project or the Crystallography Open Database and relaxing it with the learned potential PET-OMat"}, "ground_state": {"method": "r²SCAN", "program": "our DFT code", "energy_above_hull_meV_per_atom": 13, "magnetic_order": "none"}, "run_times": {"this_property": ["Our DFT code, r²SCAN single point with Bader charges (10 atoms, 600 k-points): 33 s on 4 vCPUs (AMD EPYC)."]}}